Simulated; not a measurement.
{"formula": "Mg4Zr5", "space_group": "I4/mmm", "property": "electric field gradients and quadrupole couplings", "method": {"name": "r²SCAN", "program": "dft", "known_error": "In our tests on 74 crystals, none a known magnet or with a U, 83 quadrupole couplings lay typically 10% from the measured ones, but small ones can be far off, and in four salts with nearly degenerate d orbitals Fe's Mössbauer splittings were mostly 1.6 to 3 times too large."}, "notes": ["The gradients are for atoms at rest. Vzz is the tensor's principal value of largest size. A coupling is the size of eQVzz/h, for the isotope's tabulated quadrupole moment Q (Stone, IAEA, INDC(NDS)-0833, 2021). A site's number counts its element's sites in the structure's order.", "The gradients are those of the magnetic state, whose order, uneven filling of the orbitals or slight distortion can give a site a gradient or an asymmetry that the structure's symmetry forbids. Where it makes a site's atoms differ, the largest is given. An NQR line leaves out the hyperfine field of that order, which would split it."], "caution": "Some of these results are doubtful; see the notes after them.", "values": {"sites": {"Mg": {"Vzz_1e21_V_per_m2": 0.22, "asymmetry": 0.32, "Vzz_axis": "at right angles to c (along its bonds to Mg and Zr)", "isotope": "25Mg", "quadrupole_coupling_size_MHz": 1.06, "highest_NQR_line_MHz": 0.311}, "Zr1": {"Vzz_1e21_V_per_m2": -3.32, "asymmetry": 0.0, "isotope": "91Zr", "quadrupole_coupling_size_MHz": 14.1, "highest_NQR_line_MHz": 4.24}, "Zr2": {"Vzz_1e21_V_per_m2": 0.63, "asymmetry": 0.4, "isotope": "91Zr", "quadrupole_coupling_size_MHz": 2.7, "highest_NQR_line_MHz": 0.786}}}, "structure": {"cell": {"a": 9.495, "c": 4.508}, "sites": [["Mg", "8i", 0.3359, 0, 0], ["Zr", "2a", 0, 0, 0], ["Zr", "8h", 0.3374, 0.3374, 0]], "relaxed_in": "r²SCAN", "starting_structure": "a calculated one from the Alexandria database"}, "ground_state": {"method": "r²SCAN", "program": "dft", "energy_above_hull_meV_per_atom": 67, "magnetic_order": "antiferromagnetic"}, "notes_on_the_results": {"notes": ["At Zr1 and Zr2, a coarser mesh of k-points may change the gradient by up to a quarter, or by 0.04 × 10²¹ V/m² where it is small.", "The remaining notes are on the crystal's structure and ground state.", "DFT often gives a metal weak moments that the real one lacks, so this one's may not be real."]}, "run_times": {"this_property": ["r²SCAN single point with electric field gradients, 2 runs (18 atoms, spin-polarised): 31 s (216 k-points) and 41 s (448 k-points) on 16 vCPUs (AMD EPYC)."]}}